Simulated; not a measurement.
{"formula": "CdTe", "space_group": "P6_422", "property": "point defect", "of": {"defect": "Te vacancy"}, "method": {"name": "DD-RSH-CAM supercell at one k-point, with the atoms held where r²SCAN+rVV10 left them after a search in PBEsol, and corrected for its size", "program": "VASP 6.6.1, with our DFT code for the band gap and the permittivities, and pydefect 0.10.1 for the correction", "known_error": "Seven anion vacancies' levels were 0.2 eV from measured ones on average."}, "notes": ["Charges from +2 to 0 were calculated, in a supercell of 54 atoms whose images lie 13.0 Å apart. There, at one mean-value k-point, away from Γ, VASP relaxed seven defect structures with PBEsol, and then, with r²SCAN+rVV10, the best at each charge that the defect held. A relaxation stops, often at its first step in the second functional, once it is predicted to gain under 4 meV more in the first or 8 meV in the second, and that gain is counted. One that runs out of steps may have up to 50 meV left. The size correction (after Kumagai and Oba) uses a static permittivity of 17.2 to 17.9 by axis.", "Only the nearest neighbours are listed, so longer bonds may be left out.", "The remaining notes are on the crystal's structure and ground state.", "A real form can lie above another if it is made at high pressure or temperature. DFT can also misrank two forms, as r²SCAN puts rutile above anatase, and hcp Co above bcc.", "Without spin–orbit coupling, a narrow gap in r²SCAN+rVV10 of a compound of Sb, Te, Hg or Tl can be too wide as well as too narrow."], "caution": "Some of these results are doubtful; see the notes after them.", "values": {"host_band_gap_eV": 1.13, "stable_charges": [2, 0], "further_charges_may_be_stable": true, "transition_levels": [{"charges": "+2/0", "above_valence_band_eV": 1.07, "below_conduction_band_eV": 0.07}]}, "structure": {"cell": {"a": 4.526, "c": 10.426}, "sites": [["Cd", "3c", 0.5, 0, 0], ["Te", "3d", 0.5, 0, 0.5]], "relaxed_in": "r²SCAN+rVV10", "starting_structure": "a calculated one from the Materials Project"}, "ground_state": {"method": "r²SCAN+rVV10", "program": "our DFT code", "energy_above_hull_meV_per_atom": 72, "magnetic_order": "none"}, "notes_on_the_results": {"notes": ["VASP then ran DD-RSH-CAM on three of the defect's structures and on the perfect cell, with the atoms held. Those are the states that were stable in r²SCAN or might become so, and the hybrid hasn't tested any other charge. The valence-band top is the perfect cell's highest level, moved by r²SCAN's step from its k-point to the true top, and the gap of 1.1 eV is DD-RSH-CAM's by our DFT code. These values leave out spin–orbit coupling, which narrows the ground state's gap by 0.09 eV. DD-RSH-CAM's share of exact exchange falls from 100% at short range to 10% at long range, which is the inverse of the crystal's electronic permittivity, and is half way between at 0.4 Å.", "As the Fermi level rises through the gap, the defect's charge goes from +2 to 0. (+2/0) lies 1.07 eV above the valence-band top and 0.07 eV below the conduction-band bottom. It takes more than one electron at once, but there the charge +1 lies 0.05 eV higher by a hydrogen-like estimate, so near that a negative U isn't shown. No negative state was found to be stable in the gap.", "Counting from the valence-band top, the study from r²SCAN+rVV10's energies, in HSE06's gap of 0.9 eV, has (+2/0) at 0.89 eV. That puts (+2/0) 0.03 eV below HSE06's conduction-band bottom.", "At a charge of +2, one Cd atom nearby moves 1.2 Å away from the site, and then has 4 Te at 2.75 to 3.06 Å, while 3 other Cd atoms move 1.1 to 1.2 Å away from the site. At a charge of 0, one Cd atom nearby moves 1.2 Å away from the site, and then has 4 Te at 2.75 to 3.09 Å, while 3 other Cd atoms move 0.7 to 1.2 Å.", "No run was made at a negative charge, since the search stops where PBEsol shows no level of the defect's own for more electrons, so such a state isn't ruled out.", "The remaining notes are on the crystal's structure and ground state.", "The crystal's relaxation began in space group P3_121 with 6 atoms in the primitive cell, and ended within 0.03 Å of the higher symmetry of space group P6_422.", "The crystal lies 72 meV per atom above another structure of this formula, a measured one (COD 9008840) in space group F-43m."]}, "run_times": {"this_property": ["Our DFT code, r²SCAN DFPT permittivity and Born charges with their ground state (6 atoms, 243 k-points, further k-points of its own for the field's response): 38 s on 16 vCPUs (AMD EPYC).", "Our DFT code, RPA@r²SCAN dielectric matrix at one q-point with its ground state (6 atoms, 4 k-points, 771 empty bands, 150 eV screening cutoff): 14 s on 16 vCPUs (AMD EPYC).", "Our DFT code, DD-RSH-CAM single point (6 atoms, 72 k-points): 30 s on 16 vCPUs (AMD EPYC).", "Our DFT code, DD-RSH-CAM's screened stand-in single point with band energies (6 atoms, 72 k-points, bands at 1 k-point): 47 s on 16 vCPUs (AMD EPYC).", "Our DFT code, r²SCAN single point, 2 runs (6 atoms): 9 s (75 k-points) and 12 s (243 k-points) on 4 vCPUs (AMD EPYC).", "Our DFT code, r²SCAN single point with band energies, 2 runs (6 atoms, 144 k-points): 11 s (bands at 6 k-points) and 19 s (bands at 70 k-points) on 4 vCPUs (AMD EPYC).", "Our DFT code, HSE06 single point with band energies (6 atoms, 72 k-points, bands at 1 k-point): 45 s on 16 vCPUs (AMD EPYC).", "Our DFT code, r²SCAN single point with band energies (6 atoms, 144 k-points, bands at 4 k-points): 11 s on 4 vCPUs (AMD EPYC).", "Our DFT code, r²SCAN DFPT Γ-point phonons, permittivity and Born charges with their ground state (6 atoms, 144 k-points, further k-points of its own for the field's response): 56 s on 16 vCPUs (AMD EPYC).", "pydefect, finite-size charge corrections, 8 runs: 2 to 3 s each on 4 vCPUs, summing to 20 s.", "Its runs, timed or not, include those on the perfect crystal, and the semilocal search for the defect's structures."]}}